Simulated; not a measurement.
{"formula": "YRu2Ge2", "space_group": "I4/mmm", "property": "surface energy and work function", "of": {"face": "(1 0 1)", "termination": "Ge, with Ru at 0.46 Å beneath it as cut"}, "method": {"name": "r²SCAN on a slab", "program": "dft", "known_error": "In our r²SCAN tests, work functions were 0.2 eV too low on average and up to 0.7 (37 faces of 16 crystals), and five elements' mean surface energies within 21% of measurement; compounds' are untested."}, "notes": ["The surface stress is rough: in our test on one face of a metal, it went from 0.8 to 1.9 N/m with the mesh and the thickness.", "The slab is bare and stoichiometric. A learned potential (PET-OMat) chose its cut and starting positions, from which r²SCAN relaxed it. A reconstruction may have been missed, and no other thickness was tried."], "values": {"surface_energy_J_per_m2": 1.97, "work_function_eV": 4.69, "tensile_surface_stress_averaged_over_directions_N_per_m": 1.9, "outer_atoms_move_out_from_slab_middle_A": {"Ge": 0.03}}, "structure": {"cell": {"a": 4.242, "c": 9.803}, "sites": [["Y", "2a", 0, 0, 0], ["Ru", "4d", 0, 0.5, 0.25], ["Ge", "4e", 0, 0, 0.3687]], "relaxed_in": "r²SCAN", "starting_structure": "a measured one from the Crystallography Open Database", "slab": {"atoms": 20, "thickness_A": 15.6, "surface_cell": {"a": 4.24, "b": 5.75, "gamma": 111.7}}}, "ground_state": {"method": "r²SCAN", "program": "dft", "energy_above_hull_meV_per_atom": 0, "magnetic_order": "none"}, "notes_on_the_results": {"notes": ["The cut breaks 17.7 Y–Ge (3.26 Å), 8.8 Ru–Ge (2.42 Å), 8.8 Ru–Ru (3.00 Å), 8.8 Y–Ru (3.24 Å) and 4.4 Ge–Ge (2.57 Å) bonds per nm², for the two new faces together.", "Another cut of this face gives 2.08 J/m²."]}, "run_times": {"this_property": ["The learned potential PET-OMat, first guess at the structure, which DFT may not use (5 atoms): 9 s on 4 vCPUs (AMD EPYC).", "The learned potential PET-OMat, screening and relaxations of candidate slabs, 3 runs (at most 112 atoms): from 34 s (1 face) to 3.0 min (12 faces) on 16 vCPUs, summing to 4.2 min.", "r²SCAN relaxation in a fixed cell, 5 runs (cell with vacuum): from 13 s (15 atoms, 81 k-points, 5 steps) to 2.9 min (30 atoms, 45 k-points, 7 steps) on 16 vCPUs, summing to 4.7 min.", "r²SCAN single point, 4 runs: from 47 s to 86 s (both of those: 5 atoms, 2,366 k-points) on 4 vCPUs (Intel Xeon), summing to 4.2 min.", "r²SCAN single point, 6 runs: from 15 s (10 atoms, 1,326 k-points) to 50 s (40 atoms, 78 k-points, cell with vacuum) on 16 vCPUs (AMD EPYC), summing to 3.1 min.", "Together these used 3.5 vCPU-hours.", "These runs were for 5 cuts of its faces together."]}}